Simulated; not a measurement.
{"material": "amorphous Sn₅₂Ga₄₀Zn₈ oxide", "family": "amorphous oxide semiconductors", "design": {"base": "Sn", "second": "Zn", "second_percent": 8, "third": "Ga", "third_percent": 40, "fourth": null, "fourth_percent": 0}, "nominal_atomic_percent": {"Ga": 14.71, "O": 63.24, "Sn": 19.12, "Zn": 2.94}, "method": "One cell of this glass, which learned potentials quenched from the melt and DFT then relaxed. One cell's values scatter about the glass's. Springs kept the hot anions from pairing. So fast a quench leaves more disorder than a real glass has, and the composition may really crystallise or unmix. VASP then calculated the cells in r²SCAN+rVV10 at one k-point, without spin. A cell counts as relaxed if no force is over 0.15 eV/Å. A learned potential proposes how the ions follow a strain or a field, and directions in which it slides are pinned. That can leave one cell's modulus a fifth too high. The moduli are Voigt's averages, an upper bound. Neighbours are counted within 1.32 times the cation's usual distance to its three nearest anions, and their means are over the cations. The mean bond length averages each kind of bond's median. The formation energy is from the elements' crystals and molecules, whose runs had their own cutoff and k-meshes, with no correction. The electrons' responses are plain r²SCAN's. ε∞ is from our DFT code, by perturbation theory on a 3×3×3 mesh, with the cells as VASP had relaxed them. The ions' part of κ is VASP's, with Born charges from a finite field at one k-point. The spectrum is VASP's, of independent electrons on a 3×3×3 mesh, with the empty bands raised by HSE06's shift. Tauc's line is fitted where α is 30,000 to 200,000 per cm, and no gap is given where it ends well below the cells' lowest transitions. The index is at 633 nm, from our DFT code's ε∞, with that spectrum's dispersion.", "check_against_measurements": {"summary": "Against measurements on dense films and bulk glasses of oxides and oxynitrides, this method's mean error, and its root-mean-square error in a change, were: density 1% low and 5% (45 cases); Young's modulus 18% low and 21% (29 cases); index 1% high and 3% (34 cases); dielectric constant κ 3% low and 37% (76 cases); Tauc gap 13% low and 23% (31 cases, and 1 with no value). Over amorphous materials of all sorts, they were 1% high and 2% for 50 bond lengths, and 1% high and 13% for 53 coordination numbers. No formation energy or thermal conductivity was compared. Those cases had ε∞ from VASP's finite field at one k-point, so the index and κ with our DFT code's ε∞ haven't been compared with measurements.", "properties": {"density": {"bar": "met", "least_change_taken_as_resolved": "12%"}, "Young's modulus": {"bar": "missed, with an error in a change of 21% (23% among films), against a bar of 11% and 64% for predicting no change", "least_change_taken_as_resolved": "26%"}, "refractive index": {"bar": "missed, with an error in a change of 4.1% among films, against a bar of 3.5% and 19% for predicting no change", "least_change_taken_as_resolved": "7%"}, "dielectric constant κ": {"bar": "missed, with an error in a change of 37% (45% among films), against a bar of 15% and 90% for predicting no change", "least_change_taken_as_resolved": "57%"}, "mean bond length": {"bar": "missed, with an error in a change of 2.7% among films, against a bar of 2% and 22% for predicting no change", "least_change_taken_as_resolved": "4%"}, "mean coordination number": {"bar": "missed, with an error in a change of 13% (15% among films), against a bar of 10% and 69% for predicting no change", "least_change_taken_as_resolved": "17%"}}}, "atoms_in_the_cell": {"Ga": 16, "O": 65, "Sn": 19, "Zn": 3}, "density_g_per_cm3": 6.083, "youngs_modulus_gpa": 110.234, "mean_coordination": 5.237, "mean_bond_length_angstrom": 2.004, "formation_energy_ev_per_atom": -1.821, "static_dielectric_constant": 13.854, "refractive_index": 2.06, "bulk_modulus_gpa": 93.484, "shear_modulus_gpa": 42.285, "electronic_dielectric_constant": 4.073, "hse06_gap_between_levels_at_gamma_ev": 2.743, "failures": [], "structure_from_the_learned_potential": {"cubic_cell_side_angstrom": 10.81, "positions_angstrom": {"Ga": [[0.667, 6.664, 2.542], [0.986, 8.609, 5.29], [8.808, 5.262, 9.154], [5.596, 1.147, 6.875], [0.254, 2.816, 6.709], [8.871, 7.908, 3.755], [5.704, 7.118, 4.759], [3.527, 5.868, 2.196], [5.067, 4.296, 6.022], [6.816, 2.498, 3.754], [4.34, 9.604, 8.842], [1.735, 0.264, 2.71], [5.446, 8.108, 1.827], [2.98, 2.219, 7.348], [6.982, 10.174, 4.1], [3.637, 4.211, 10.034]], "O": [[0.491, 9.162, 7.104], [10.501, 4.371, 5.667], [0.822, 7.709, 10.15], [7.521, 8.235, 7.145], [6.984, 1.02, 8.047], [9.129, 9.641, 2.828], [10.256, 1.524, 5.623], [9.103, 10.385, 8.197], [2.68, 5.427, 9.045], [4.77, 2.761, 7.043], [4.134, 9.187, 0.928], [8.152, 5.108, 7.325], [2.945, 1.355, 5.648], [1.516, 6.52, 6.987], [8.771, 9.358, 10.71], [9.799, 7.253, 2.2], [9.046, 5.693, 0.277], [1.903, 3.603, 6.582], [2.952, 1.171, 1.132], [1.838, 2.117, 3.323], [8.508, 10.352, 5.526], [8.492, 1.186, 0.075], [10.551, 4.479, 9.109], [0.831, 10.194, 4.2], [9.936, 8.101, 5.258], [0.086, 0.56, 10.122], [10.592, 1.069, 2.299], [5.799, 2.015, 2.112], [3.609, 5.478, 5.701], [2.697, 10.229, 9.694], [9.762, 6.936, 8.443], [6.043, 9.82, 2.457], [7.065, 4.337, 1.522], [4.592, 6.526, 0.742], [3.527, 10.74, 3.317], [1.176, 6.907, 4.29], [0.831, 2.815, 0.184], [6.454, 5.508, 5.467], [7.082, 8.292, 4.276], [5.122, 7.643, 6.465], [2.818, 8.666, 5.656], [5.854, 0.817, 10.621], [1.382, 1.467, 8.064], [3.503, 7.971, 8.935], [4.7, 7.028, 3.241], [4.231, 10.788, 7.435], [5.212, 3.282, 4.393], [8.614, 6.025, 4.022], [2.185, 7.068, 1.648], [7.056, 7.249, 1.395], [6.023, 9.206, 9.401], [1.131, 9.769, 1.346], [0.07, 4.826, 2.32], [3.322, 2.554, 9.278], [7.508, 2.636, 5.83], [9.692, 2.37, 7.926], [2.502, 4.701, 3.438], [7.824, 0.954, 3.545], [8.15, 3.509, 9.923], [5.46, 4.021, 10.334], [7.222, 6.371, 9.419], [3.071, 4.334, 1.015], [5.09, 5.339, 7.828], [5.643, 0.15, 5.243], [8.392, 3.568, 3.57]], "Sn": [[1.527, 3.495, 1.977], [3.548, 6.66, 7.421], [8.456, 4.511, 5.415], [1.616, 5.225, 5.313], [4.755, 0.288, 1.59], [3.67, 10.365, 5.35], [8.574, 1.126, 6.789], [6.326, 5.737, 0.245], [6.661, 6.535, 7.477], [9.908, 2.523, 9.915], [9.984, 10.451, 1.029], [9.795, 0.347, 4.049], [2.383, 8.553, 0.158], [2.063, 1.281, 10.147], [9.407, 8.529, 7.165], [8.836, 5.112, 2.235], [6.727, 2.594, 0.347], [7.445, 10.523, 9.623], [0.793, 6.194, 8.881]], "Zn": [[8.83, 7.572, 0.422], [3.52, 2.492, 4.14], [0.444, 10.593, 8.28]]}}, "structure_relaxed_by_dft": {"cubic_cell_side_angstrom": 10.794, "positions_angstrom": {"Ga": [[0.675, 6.662, 2.526], [0.988, 8.588, 5.287], [8.794, 5.233, 9.128], [5.613, 1.182, 6.851], [0.258, 2.82, 6.73], [8.858, 7.894, 3.744], [5.684, 7.121, 4.76], [3.533, 5.85, 2.193], [5.042, 4.31, 6.013], [6.8, 2.496, 3.755], [4.336, 9.616, 8.846], [1.741, 0.252, 2.705], [5.45, 8.093, 1.807], [2.981, 2.212, 7.346], [6.985, 10.16, 4.083], [3.634, 4.221, 10.005]], "O": [[0.503, 9.15, 7.101], [10.48, 4.375, 5.68], [0.795, 7.692, 10.14], [7.513, 8.217, 7.11], [6.98, 1.019, 8.049], [9.124, 9.629, 2.83], [10.242, 1.539, 5.616], [9.091, 10.358, 8.191], [2.661, 5.435, 9.03], [4.765, 2.783, 7.041], [4.13, 9.179, 0.906], [8.124, 5.091, 7.316], [2.926, 1.342, 5.649], [1.498, 6.526, 6.97], [8.745, 9.337, 10.704], [9.788, 7.25, 2.18], [9.083, 5.649, 0.262], [1.918, 3.605, 6.564], [2.935, 1.16, 1.141], [1.825, 2.102, 3.332], [8.507, 10.332, 5.517], [8.47, 1.184, 0.09], [10.552, 4.445, 9.058], [0.832, 10.178, 4.202], [9.923, 8.065, 5.258], [0.083, 0.556, 10.119], [10.579, 1.071, 2.286], [5.781, 2.013, 2.105], [3.602, 5.507, 5.689], [2.672, 10.23, 9.67], [9.737, 6.923, 8.425], [6.055, 9.808, 2.428], [7.065, 4.32, 1.519], [4.589, 6.51, 0.718], [3.536, 10.713, 3.323], [1.189, 6.904, 4.277], [0.814, 2.82, 0.2], [6.443, 5.508, 5.462], [7.065, 8.282, 4.258], [5.112, 7.667, 6.473], [2.826, 8.647, 5.673], [5.832, 0.799, 10.597], [1.354, 1.492, 8.056], [3.495, 7.971, 8.946], [4.688, 7.022, 3.23], [4.236, 0.008, 7.433], [5.195, 3.29, 4.381], [8.596, 6.013, 4.011], [2.196, 7.057, 1.627], [7.069, 7.216, 1.396], [6.024, 9.169, 9.374], [1.127, 9.738, 1.342], [0.074, 4.814, 2.33], [3.322, 2.546, 9.271], [7.478, 2.617, 5.824], [9.653, 2.358, 7.926], [2.506, 4.686, 3.444], [7.826, 0.96, 3.527], [8.127, 3.493, 9.903], [5.457, 4.001, 10.312], [7.218, 6.366, 9.417], [3.064, 4.32, 1.008], [5.062, 5.361, 7.841], [5.647, 0.162, 5.227], [8.389, 3.557, 3.567]], "Sn": [[1.532, 3.483, 1.987], [3.528, 6.689, 7.403], [8.441, 4.505, 5.407], [1.608, 5.22, 5.306], [4.745, 0.285, 1.591], [3.68, 10.347, 5.359], [8.564, 1.114, 6.781], [6.321, 5.714, 0.245], [6.646, 6.532, 7.481], [9.89, 2.519, 9.907], [9.97, 10.423, 1.033], [9.791, 0.362, 4.044], [2.376, 8.532, 0.138], [2.048, 1.292, 10.145], [9.399, 8.519, 7.155], [8.831, 5.104, 2.226], [6.71, 2.578, 0.342], [7.435, 10.496, 9.605], [0.778, 6.181, 8.861]], "Zn": [[8.848, 7.537, 0.375], [3.504, 2.489, 4.154], [0.458, 10.573, 8.278]]}}, "run_times": ["r²SCAN response to a field in our DFT code, 4 runs (98 to 103 atoms): 26 to 42 s each on one H100."]}